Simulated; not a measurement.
{"series": "Binding of F⁻, to give M(II) with 3 × fluoride, at a net charge of −1", "what_changes": "the element M", "about": "These values are gathered from the members' own records, and the series may have further members that aren't given here. A pair of members is compared in the methods that have both. The methods disagree on it if two put it in opposite orders, each by more than any stated margin, and it's otherwise too close to tell if one is within that margin. Signs are counted likewise. A percentage is null where the mean size is within the margin. Agreement between methods doesn't show that they're right.", "quantities": [{"quantity": "log₁₀ K of binding, with 12 outer waters", "methods_and_checks": ["Single points in def2-TZVPD and SMD water, with any CCSD(T) in a local approximation (DLPNO) and near its basis limit, on B3LYP-D4's structures and vibrations of the lowest forms that a learned potential proposed, at 25 °C. Any CCSD(T) has ωB97M-V's outer waters. All methods share their arrangements, which scatter by about 6 kJ/mol a solute, so small differences between members may be chance. Against 553 binding constants that were measured, or follow from measured constants, ωB97M-V's values with 12 outer waters were 2.5 powers of ten off on average (50% of their mean size), with a mean error of +1.8. The other methods' average misses were: PBE0-D3(BJ) 3.3, r²SCAN-D4 2.9, CCSD(T) 2.5 (on 131). Between like-charged cases that differ only in the ion or the ligand, the 2741 changes were off by 67% of their measured mean size, and 92% of the 1754 of a power of ten or more had the right sign. Within one oxidation state, the 2708 changes were off by 67% of their measured mean size, and 92% of the 1736 of a power of ten or more had the right sign. The check of ωB97M-V, whose marks were 2 powers of ten, 50% and 85%, was missed."], "members": [{"member": "Mn", "note": "[MnF₂(H₂O)₄] + F⁻ ⇌ [MnF₃(H₂O)₃]⁻ + H₂O.", "ωB97M-V": -3.3, "PBE0-D3(BJ)": -3.7, "r²SCAN-D4": -3.4}, {"member": "Fe", "note": "[FeF₂(H₂O)₄] + F⁻ ⇌ [FeF₃(H₂O)₃]⁻ + H₂O.", "ωB97M-V": -1.2, "PBE0-D3(BJ)": -1.4, "r²SCAN-D4": -1.4}, {"member": "Co", "note": "[CoF₂(H₂O)₄] + F⁻ ⇌ [CoF₃(H₂O)₃]⁻ + H₂O.", "ωB97M-V": 2.4, "PBE0-D3(BJ)": 1.5, "r²SCAN-D4": 2.1}, {"member": "Ni", "note": "[NiF₂(H₂O)₄] + F⁻ ⇌ [NiF₃(H₂O)₃]⁻ + H₂O.", "ωB97M-V": -1.1, "PBE0-D3(BJ)": -1.6, "r²SCAN-D4": -1.4}, {"member": "Cu", "note": "[CuF₂(H₂O)₄] + F⁻ ⇌ [CuF₃(H₂O)₃]⁻ + H₂O. Its record lists a doubt.", "ωB97M-V": -1.0, "PBE0-D3(BJ)": -0.8, "r²SCAN-D4": -0.7}, {"member": "Zn", "note": "[ZnF₂(H₂O)₄] + F⁻ ⇌ [ZnF₃(H₂O)₂]⁻ + 2 H₂O.", "ωB97M-V": -1.3, "PBE0-D3(BJ)": 0.0, "r²SCAN-D4": -1.4, "CCSD(T)": 1.0}, {"member": "Ge", "note": "[GeF₂(H₂O)] + F⁻ ⇌ [GeF₃]⁻ + H₂O.", "ωB97M-V": 3.3, "PBE0-D3(BJ)": 2.4, "r²SCAN-D4": 2.0, "CCSD(T)": 3.9}, {"member": "Cd", "note": "[CdF₂(H₂O)₄] + F⁻ ⇌ [CdF₃(H₂O)₃]⁻ + H₂O.", "ωB97M-V": 2.1, "PBE0-D3(BJ)": 1.9, "r²SCAN-D4": 2.5}, {"member": "Sn", "note": "[SnF₂(H₂O)] + F⁻ ⇌ [SnF₃]⁻ + H₂O.", "ωB97M-V": 1.9, "PBE0-D3(BJ)": 1.0, "r²SCAN-D4": 1.1, "CCSD(T)": 2.9}, {"member": "Pb", "note": "[PbF₂(H₂O)] + F⁻ ⇌ [PbF₃]⁻ + H₂O.", "ωB97M-V": 1.2, "PBE0-D3(BJ)": 0.4, "r²SCAN-D4": 0.5, "CCSD(T)": 1.8}], "agreement": {"margin": 0.5, "all methods": {"on_each_member's_sign": {"agree": 8, "disagree": 1, "too_close_to_tell": 1}, "on_each_pair's_order": {"agree": 33, "disagree": 1, "too_close_to_tell": 11}}, "PBE0-D3(BJ) against ωB97M-V": {"on_each_member's_sign": {"agree": 8, "disagree": 0, "too_close_to_tell": 2}, "on_each_pair's_order": {"agree": 34, "disagree": 0, "too_close_to_tell": 11}, "mean_difference": -0.33, "mean_absolute_difference_as_percent_of_the_mean_size": 33.5, "mean_absolute_difference_in_changes_between_members_as_percent_of_their_mean_size": 29.1}, "r²SCAN-D4 against ωB97M-V": {"on_each_member's_sign": {"agree": 9, "disagree": 0, "too_close_to_tell": 1}, "on_each_pair's_order": {"agree": 34, "disagree": 0, "too_close_to_tell": 11}, "mean_difference": -0.31, "mean_absolute_difference_as_percent_of_the_mean_size": 23.9, "mean_absolute_difference_in_changes_between_members_as_percent_of_their_mean_size": 23.6}, "CCSD(T) against ωB97M-V": {"on_each_member's_sign": {"agree": 3, "disagree": 1}, "on_each_pair's_order": {"agree": 6, "disagree": 0}, "mean_difference": 1.12, "mean_absolute_difference_as_percent_of_the_mean_size": 58.4, "mean_absolute_difference_in_changes_between_members_as_percent_of_their_mean_size": 37.9}}}, {"quantity": "log₁₀ K of binding, with no outer waters", "methods_and_checks": ["Single points in def2-TZVPD and SMD water, with any CCSD(T) in a local approximation (DLPNO) and near its basis limit, on B3LYP-D4's structures and vibrations of the lowest forms that a learned potential proposed, at 25 °C. Each species' form was chosen by ωB97M-V, allowing for outer waters, and so needn't be its lowest without them, or in another method. Against 553 binding constants that were measured, or follow from measured constants, ωB97M-V's values with no outer waters were 9.3 powers of ten off on average (185% of their mean size), with a mean error of +9.3. The other methods' average misses were: PBE0-D3(BJ) 10.0, r²SCAN-D4 10.1, LC-ωPBE-D3(BJ) 10.4, CCSD(T) 9.1 (on 188). Between like-charged cases that differ only in the ion or the ligand, the 2741 changes were off by 121% of their measured mean size, and 93% of the 1754 of a power of ten or more had the right sign. Within one oxidation state, the 2708 changes were off by 120% of their measured mean size, and 93% of the 1736 of a power of ten or more had the right sign. The check of ωB97M-V, whose marks were 2 powers of ten, 50% and 85%, was missed."], "members": [{"member": "Mn", "note": "[MnF₂(H₂O)₄] + F⁻ ⇌ [MnF₃(H₂O)₃]⁻ + H₂O.", "ωB97M-V": 8.4, "PBE0-D3(BJ)": 8.7, "r²SCAN-D4": 10.0, "LC-ωPBE-D3(BJ)": 7.7}, {"member": "Fe", "note": "[FeF₂(H₂O)₄] + F⁻ ⇌ [FeF₃(H₂O)₂]⁻ + 2 H₂O.", "ωB97M-V": 7.5, "PBE0-D3(BJ)": 8.2, "r²SCAN-D4": 8.1, "LC-ωPBE-D3(BJ)": 8.0}, {"member": "Co", "note": "[CoF₂(H₂O)₄] + F⁻ ⇌ [CoF₃(H₂O)₂]⁻ + 2 H₂O.", "ωB97M-V": 10.2, "PBE0-D3(BJ)": 11.3, "r²SCAN-D4": 11.4, "LC-ωPBE-D3(BJ)": 11.0}, {"member": "Ni", "note": "[NiF₂(H₂O)₄] + F⁻ ⇌ [NiF₃(H₂O)₃]⁻ + H₂O.", "ωB97M-V": 7.7, "PBE0-D3(BJ)": 7.7, "r²SCAN-D4": 8.9, "LC-ωPBE-D3(BJ)": 6.9}, {"member": "Cu", "note": "[CuF₂(H₂O)₄] + F⁻ ⇌ [CuF₃(H₂O)]⁻ + 3 H₂O. Its record lists a doubt.", "ωB97M-V": 11.0, "PBE0-D3(BJ)": 12.3, "r²SCAN-D4": 12.1, "LC-ωPBE-D3(BJ)": 12.7}, {"member": "Zn", "note": "[ZnF₂(H₂O)₄] + F⁻ ⇌ [ZnF₃(H₂O)₂]⁻ + 2 H₂O.", "ωB97M-V": 11.7, "PBE0-D3(BJ)": 12.3, "r²SCAN-D4": 12.0, "LC-ωPBE-D3(BJ)": 12.2, "CCSD(T)": 14.0}, {"member": "Ge", "note": "[GeF₂(H₂O)] + F⁻ ⇌ [GeF₃]⁻ + H₂O.", "ωB97M-V": 19.4, "PBE0-D3(BJ)": 19.7, "r²SCAN-D4": 20.8, "LC-ωPBE-D3(BJ)": 19.5, "CCSD(T)": 20.0}, {"member": "Cd", "note": "[CdF₂(H₂O)₄] + F⁻ ⇌ [CdF₃(H₂O)₂]⁻ + 2 H₂O.", "ωB97M-V": 9.8, "PBE0-D3(BJ)": 10.3, "r²SCAN-D4": 10.2, "LC-ωPBE-D3(BJ)": 10.1, "CCSD(T)": 11.4}, {"member": "Sn", "note": "[SnF₂(H₂O)] + F⁻ ⇌ [SnF₃]⁻ + H₂O.", "ωB97M-V": 16.7, "PBE0-D3(BJ)": 16.6, "r²SCAN-D4": 17.8, "LC-ωPBE-D3(BJ)": 16.5, "CCSD(T)": 17.8}, {"member": "Pb", "note": "[PbF₂(H₂O)] + F⁻ ⇌ [PbF₃]⁻ + H₂O.", "ωB97M-V": 11.8, "PBE0-D3(BJ)": 11.8, "r²SCAN-D4": 13.0, "LC-ωPBE-D3(BJ)": 11.4, "CCSD(T)": 12.4}], "agreement": {"margin": 0.5, "all methods": {"on_each_member's_sign": {"agree": 10, "disagree": 0}, "on_each_pair's_order": {"agree": 37, "disagree": 3, "too_close_to_tell": 5}}, "PBE0-D3(BJ) against ωB97M-V": {"on_each_member's_sign": {"agree": 10, "disagree": 0}, "on_each_pair's_order": {"agree": 38, "disagree": 0, "too_close_to_tell": 7}, "mean_difference": 0.47, "mean_absolute_difference_as_percent_of_the_mean_size": 4.3, "mean_absolute_difference_in_changes_between_members_as_percent_of_their_mean_size": 12.9}, "r²SCAN-D4 against ωB97M-V": {"on_each_member's_sign": {"agree": 10, "disagree": 0}, "on_each_pair's_order": {"agree": 40, "disagree": 0, "too_close_to_tell": 5}, "mean_difference": 1.01, "mean_absolute_difference_as_percent_of_the_mean_size": 8.8, "mean_absolute_difference_in_changes_between_members_as_percent_of_their_mean_size": 11.4}, "LC-ωPBE-D3(BJ) against ωB97M-V": {"on_each_member's_sign": {"agree": 10, "disagree": 0}, "on_each_pair's_order": {"agree": 38, "disagree": 1, "too_close_to_tell": 6}, "mean_difference": 0.18, "mean_absolute_difference_as_percent_of_the_mean_size": 5.3, "mean_absolute_difference_in_changes_between_members_as_percent_of_their_mean_size": 20.6}, "CCSD(T) against ωB97M-V": {"on_each_member's_sign": {"agree": 5, "disagree": 0}, "on_each_pair's_order": {"agree": 9, "disagree": 0, "too_close_to_tell": 1}, "mean_difference": 1.24, "mean_absolute_difference_as_percent_of_the_mean_size": 8.9, "mean_absolute_difference_in_changes_between_members_as_percent_of_their_mean_size": 18.2}}}, {"quantity": "the product's shortest bond from the centre to that ligand, in Å", "methods_and_checks": ["B3LYP-D4 in C-PCM water, with no outer waters. Each species' form was chosen by ωB97M-V, allowing for outer waters, and so needn't be its lowest without them, or in another method."], "members": [{"member": "Mn", "note": "In [MnF₃(H₂O)₃]⁻.", "B3LYP-D4": 2.044}, {"member": "Fe", "note": "In [FeF₃(H₂O)₂]⁻.", "B3LYP-D4": 1.935}, {"member": "Co", "note": "In [CoF₃(H₂O)₂]⁻.", "B3LYP-D4": 1.938}, {"member": "Ni", "note": "In [NiF₃(H₂O)₃]⁻.", "B3LYP-D4": 1.985}, {"member": "Cu", "note": "In [CuF₃(H₂O)]⁻.", "B3LYP-D4": 1.889}, {"member": "Zn", "note": "In [ZnF₃(H₂O)₂]⁻.", "B3LYP-D4": 1.927}, {"member": "Ge", "note": "In [GeF₃]⁻.", "B3LYP-D4": 1.873}, {"member": "Cd", "note": "In [CdF₃(H₂O)₂]⁻.", "B3LYP-D4": 2.124}, {"member": "Sn", "note": "In [SnF₃]⁻.", "B3LYP-D4": 2.079}, {"member": "Pb", "note": "In [PbF₃]⁻.", "B3LYP-D4": 2.234}]}]}